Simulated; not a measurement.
{"formula": "Ag6F5", "space_group": "C2/m", "property": "optical response and colour of a metal", "method": {"name": "r²SCAN", "program": "dft", "known_error": "In our tests on 21 metals, its reflectance near 633 nm missed the measured one by 4 percentage points in the median, but by 19 to 28 in copper, TiN and AuAl₂, and in an earlier test by 38 in VN."}, "notes": ["The spectrum is that of independent particles, without local fields or spin–orbit coupling. The free electrons' damping isn't calculated, but taken as 0.1 eV. The transitions between bands are smeared by 0.1 eV, and their lifetimes, which would smooth peaks and dips, are left out.", "A reflectance is a flat surface's at normal incidence, and the colour is that of its mirror reflection in daylight. They and ε are means over polarisations. The film is free-standing and has that mean ε, and the sunlight is AM1.5G. The sphere is far smaller than the wavelength, and a value for a range is a mean over photon energy. The dip is the lowest clear local minimum from 390 to 750 nm, and its place is only rough.", "r²SCAN puts the filled d bands of Ag too high, so any transitions from them begin too low, in a true metal by some tenths of an eV.", "The lowest plasmon is taken as the first energy at which ε₁ rises through zero with an ε₂ under 2, or under 5 if that zero is sharp. The strongest peak of energy loss can lie far higher."], "structure": {"cell": {"a": 5.94, "b": 10.258, "c": 5.503, "beta": 109.35}, "sites": [["Ag", "4i", 0.2992, 0, 0.7537], ["Ag", "8j", 0.2059, 0.3593, 0.715], ["F", "2a", 0, 0, 0], ["F", "4g", 0, 0.2906, 0], ["F", "4h", 0, 0.1541, 0.5]], "relaxed_in": "r²SCAN", "starting_structure": "a calculated one from the Alexandria database"}, "values": {"unscreened_plasma_energy_of_free_electrons_eV": 2.41, "least_unscreened_plasma_energy_over_polarisations_eV": 1.82, "polarisation_of_plasmon_and_onset": "in the direction in which the crystal conducts best", "lowest_plasmon_eV": 1.04, "interband_onset_eV": 1.15, "width_of_clear_window_above_plasmon_eV": 0.12, "reflectance_percent": {"450 nm": 12, "550 nm": 18, "633 nm": 24, "650 nm": 25}, "permittivity_at_633_nm": {"ε1": 3.4, "ε2": 5.2}, "dip_in_reflectance": {"wavelength_nm": 420, "reflectance_percent": 10}, "interband_ε2": {"0.5 eV": 0.0, "0.75 eV": 0.0, "1 eV": 0.25, "1.25 eV": 2.6, "1.5 eV": 2.8, "2 eV": 5.0, "3 eV": 1.6, "5 eV": 2.3}, "colour_CIELAB": {"L*": 51, "a*": 3, "b*": 14, "C*": 14}, "sunlight_absorbed_by_an_opaque_piece_percent": 76, "daylight_through_a_10_nm_film_percent": 67, "width_of_hyperbolic_range_eV": 0.25, "absorption_of_a_small_sphere_in_water_um2_per_um3": {"400 to 700 nm": 16, "700 to 1350 nm": 7.2}, "mean_interband_ε2_from_800_to_2500_nm": 1.2}, "ground_state": {"method": "r²SCAN", "program": "dft", "energy_above_hull_meV_per_atom": 19, "magnetic_order": "none"}, "notes_on_the_results": {"notes": ["The free electrons' plasma energy is 2.41 eV (2.8 nearly perpendicular to the bc plane, 2.5 at 10° from c and 1.8 along b). The plasmon is given for light polarised in the direction in which the crystal conducts best. With the transitions between bands, the lowest plasmon lies at 1.04 eV, where that polarisation's ε₁ rises through zero and ε₂, with the free electrons' part, is 0.95.", "Up to 8 eV, the mean ε₂ of the transitions between bands has local peaks of 5.1 at 2.0 eV and 2.6 at 4.1 eV. For light polarised in the direction in which the crystal conducts best, the ε₂ of the transitions between bands first reaches 1 at 1.15 eV. It stays under 1 from the plasmon up to 1.15 eV, which is a clear window of 0.12 eV.", "At 633 nm, by axis, ε is 0.71 + 3.1i at 43° from c, 3.0 + 5.1i at 24° from a and 6.6 + 7.3i along b. Depending on the polarisation, the reflectance runs from 16 to 31%, a contrast of 14 points by the unrounded values.", "Between 0.5 and 5 eV, a small sphere of it in water absorbs with its most prominent peak at 0.88 eV, where its cross-section for each volume is 31 μm² per μm³ and ε is −3.5 + 1.1i for the polarisation that absorbs most. The sphere's plasmon needs ε₁ near −3.5 and a small ε₂.", "From 0.75 eV to 1.00 eV the crystal is hyperbolic: ε₁ is negative for one polarisation and positive for another, and in both larger in size than ε₂. The loss matters least at 0.83 eV, where ε is −4.8 + 1.3i along a and 2.2 + 0.57i along b. Its lower end is set by the positive ε₁, and just beyond it ε is 0.80 + 0.80i along b. Its upper end is set by the negative ε₁, and just beyond it ε is −0.75 + 0.86i at 4° from a."]}, "run_times": {"this_property": ["r²SCAN single point with independent-particle optics (11 atoms, 432 k-points, 216-point k-mesh for the optics, 124 bands, k·p interpolation between the k-points): 41 s on 16 vCPUs (AMD EPYC)."]}}